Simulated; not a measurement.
{"formula": "K2Nd(NO3)5·2H2O", "space_group": "Fdd2", "property": "effective masses", "method": {"name": "r²SCAN without spin–orbit coupling or phonons, as the bare bands' conductivity masses, averaged over each edge's carriers at 300 K", "program": "Our DFT code and BoltzTraP2 26.3.1"}, "notes": ["A carrier's mass is the harmonic mean over directions.", "The distance to the next band is the least at one k-point, among the states within 0.1 eV of the edge.", "A density-of-states mass gives the effective density of states at 300 K, and can lie under the conductivity mass where a band isn't parabolic.", "Real 4f levels, which are left out, can lie within the gap, and then take the place of a band edge.", "Values are capped at 50 mₑ. A heavier mass is only rough, and the interpolation's noise can make it far too light.", "Coordinates of k are in the reciprocal axes of the conventional cell.", "The remaining notes are on the crystal's structure and ground state.", "Nd is calculated as trivalent, with its 4f electrons held in the core, so their moment and levels are left out. Its PAW file is pslibrary's, regenerated with an added f projector that was set by agreement with VASP.", "The gap in r²SCAN is usually too narrow, but the 4f levels that are left out, above all Pr's and Tb's, can really lie inside a wide gap, and make the real one narrower still."], "caution": "Some of these results are doubtful; see the notes after them.", "structure": {"cell": {"a": 11.202, "b": 21.241, "c": 12.25}, "sites": [["K", "16b", 0.057, 0.1019, 0], ["Nd", "8a", 0, 0, 0.5156], ["N", "8a", 0, 0, 0.7678], ["N", "16b", 0.0106, 0.24, 0.3253], ["N", "16b", 0.0571, 0.0742, 0.3084], ["H", "16b", 0.0364, 0.3543, 0.9734], ["H", "16b", 0.0651, 0.141, 0.5558], ["O", "8a", 0, 0, 0.8685], ["O", "16b", 0.012, 0.3777, 0.0379], ["O", "16b", 0.0294, 0.2114, 0.7775], ["O", "16b", 0.0437, 0.4549, 0.2141], ["O", "16b", 0.0487, 0.4394, 0.8373], ["O", "16b", 0.0667, 0.2999, 0.8566], ["O", "16b", 0.0772, 0.1019, 0.2222], ["O", "16b", 0.1172, 0.232, 0.3407], ["O", "16b", 0.1101, 0.3085, 0.6219]], "relaxed_in": "r²SCAN", "starting_structure": "a calculated one from the Materials Project"}, "values": {"electron_mass_mₑ": 20, "electron_masses_by_direction_mₑ": {"along a": 9.9, "along c": 30, "along b": "over 50"}, "electron_density_of_states_mass_mₑ": 16, "effective_density_of_conduction_states_at_300_K_per_cm3": 1.6e+21, "conduction_bottom_at": "near k = (0.29, 0, 0)", "distance_to_the_next_conduction_band_eV": 0.0, "hole_mass_mₑ": 37, "hole_masses_by_direction_mₑ": {"along b": 28, "along c": 43, "along a": 44}, "hole_density_of_states_mass_mₑ": 15, "effective_density_of_valence_states_at_300_K_per_cm3": 1.5e+21, "valence_top_at": "Γ", "distance_to_the_next_valence_band_eV": 0.0}, "ground_state": {"method": "r²SCAN", "program": "our DFT code", "energy_above_hull_meV_per_atom": 0, "magnetic_order_without_4f_moments": "none"}, "notes_on_the_results": {"notes": ["Electrons, whose edge lies at a point near k = (0.29, 0, 0): 9.87 mₑ along a, 30.2 along c and 61 along b, with a harmonic mean of 19.9. Their density-of-states mass, with all bands and valleys, is 15.7 mₑ. At the edge's own wavevector, the next band lies 0.04 eV higher. Among the states within 0.1 eV of the edge, that vertical distance falls to zero.", "The valence band comes within 0.02 eV of its top at a point near k = (0.29, 0, 0) too."], "on_the_method": {"known_error": "We have no test on bands as narrow as its electrons' and holes', whose masses depend strongly on the functional, and whose real carriers often hop as small polarons."}}, "run_times": {"this_property": ["Our DFT code, r²SCAN single point with band energies, 6 runs (58 atoms, 16 k-points): from 14 s (bands at 2 k-points) to 5.6 min (bands at 320 k-points) on 16 vCPUs (AMD EPYC), summing to 14 min.", "BoltzTraP2, band interpolation and Boltzmann transport (58 atoms, 20 bands, 123 irreducible k-points): 7 s on 4 vCPUs (AMD EPYC).", "Together these used 3.8 vCPU-hours."]}}